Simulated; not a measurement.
{"formula": "Ga3AlAs4", "space_group": "P-43m", "property": "point defect", "of": {"defect": "Si on Al's site"}, "method": {"name": "HSE06 supercell at one k-point, with the atoms relaxed from where r²SCAN left them after a search in PBEsol, and corrected for its size, with r²SCAN's changes of energy in a larger supercell of 96 atoms", "program": "VASP 6.6.1, with our DFT code for the band gap and the permittivities, and pydefect 0.10.1 for the correction", "known_error": "Twenty donors' levels were 0.13 eV from measured ones on average, but the eight deeper than 0.1 eV were 0.3 off and the worst 1.2; those tests had no larger supercell and no relaxation in the hybrid."}, "notes": ["Charges from +1 to −1 were calculated, in a supercell of 48 atoms whose images lie 9.8 Å apart. There, at one mean-value k-point, away from Γ, VASP relaxed nine defect structures with PBEsol, and then, with r²SCAN, the best at each charge that the defect held. A relaxation stops, often at its first step in the second functional, once it is predicted to gain under 4 meV more in the first or 8 meV in the second, and that gain is counted. One that runs out of steps may have up to 50 meV left. The size correction (after Kumagai and Oba) uses a static permittivity of 12.6.", "A DX centre isn't ruled out, since the search has missed that deep state of charge −1 in other such donors. Only the nearest neighbours are listed, so longer bonds may be left out.", "A shallow level's depth isn't the hybrid's own, since the model takes its mass and permittivity from the study in r²SCAN.", "The remaining notes are on the crystal's structure and ground state.", "The gap in r²SCAN is typically 20 to 30% too narrow, by our tests."], "caution": "Some of these results are doubtful; see the notes after them.", "values": {"host_band_gap_eV": 1.66, "stable_charges": [1, 0], "transition_levels": [{"charges": "+1/0", "above_valence_band_eV": 1.66, "below_conduction_band_eV": 0.0, "kind": "shallow donor"}]}, "structure": {"cell": {"a": 5.671}, "sites": [["Ga", "3c", 0, 0.5, 0.5], ["Al", "1a", 0, 0, 0], ["As", "4e", 0.2498, 0.2498, 0.2498]], "relaxed_in": "r²SCAN", "starting_structure": "an ordered model of a disordered alloy, made by putting other elements into a structure from the Materials Project or the Crystallography Open Database and relaxing it with the learned potential PET-OMat"}, "ground_state": {"method": "r²SCAN", "program": "our DFT code", "energy_above_hull_meV_per_atom": 3, "magnetic_order": "none"}, "notes_on_the_results": {"notes": ["VASP then relaxed the perfect cell and three of the defect's structures in HSE06, on the same lattice. The perfect cell's atoms hardly moved. The valence-band top is the perfect cell's highest level, moved by r²SCAN's step from its k-point to the true top, and the gap of 1.7 eV is HSE06's by our DFT code.", "With r²SCAN, VASP also relaxed the states that are stable or nearly so in a larger supercell, of 96 atoms whose images lie 13.9 Å apart, and corrected them likewise. That changed their energies by +0.02 eV at +1. HSE06 wasn't run in that cell, and its energies at those charges are given the same changes.", "As the Fermi level rises through the gap, the defect's charge goes from +1 to 0. (+1/0) is shallow: no deeper state of its electron was found, and a hydrogen-like model with a calculated band mass of 0.099 free-electron masses binds it by under 0.01 eV. No negative state was found to be stable in the gap (though the crossing (+1/−1) lies only 0.39 eV inside the conduction band).", "Counting from the valence-band top, the study from r²SCAN's energies, in the same gap, has (+1/0) shallow, under 0.01 eV from the conduction-band bottom by a hydrogen-like model.", "At a charge of +1, it has 4 As at 2.40 Å, where Al had 4 As at 2.45 Å.", "At a charge of −1 it can rearrange, but the best such structure that was found misses being stable by 0.79 eV where it comes nearest: it has 3 As at 2.40 Å, where Al had 4 As at 2.45 Å, and lies 1.4 Å off the site.", "In HSE06 some of the charge is in a band at a charge of 0, so that state is left out.", "The defect's own relaxation in HSE06 gained 0.00 eV at +1 and 0.02 eV at −1.", "These further numbers aren't settled. A state at a charge of 0 isn't counted, since some of the charge is in a band. If it is counted, then by HSE06's own states, at +1, 0 and −1, (+1/0) lies 0.29 eV inside the conduction band. The energy of so spread an electron depends on the cell. At its one k-point, the perfect crystal's lowest empty level lies 0.68 eV above the conduction-band bottom, and the electron gains up to 0.12 eV by exchange with itself."]}, "run_times": {"this_property": ["Our DFT code, r²SCAN single point (8 atoms, 54 k-points): 5 s on 4 vCPUs (AMD EPYC).", "Our DFT code, HSE06 single point with band energies (8 atoms, 5×5×5 k-mesh, bands at 1 k-point): 34 s on 16 vCPUs (AMD EPYC).", "Our DFT code, r²SCAN single point with band energies (8 atoms, 5×5×5 k-mesh, bands at 4 k-points): 5 s on 4 vCPUs (AMD EPYC).", "Our DFT code, r²SCAN DFPT Γ-point phonons, permittivity and Born charges with their ground state (8 atoms, 128 k-points, 432-point k-mesh for the density and further k-points of its own for the field's response): 35 s on 16 vCPUs (AMD EPYC).", "pydefect, finite-size charge corrections, 11 runs: 2 to 3 s each on 4 vCPUs (AMD EPYC), summing to 26 s.", "Its runs, timed or not, include those on the perfect crystal, and the semilocal search for the defect's structures."]}}